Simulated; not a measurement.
{"series": "Responses to fields and strains: ZrO2 with 1 X on cation sites and 1 anion vacancy, in a cell of 32 formula units, as a (001) film at -2% strain", "what_changes": "the element X", "about": "These values are gathered from the members' own records, and the series may have further members that aren't given here. A pair of members is compared in the methods that have both. The methods disagree on it if two put it in opposite orders, each by more than any stated margin, and it's otherwise too close to tell if one is within that margin. Signs are counted likewise. A percentage is null where the mean size is within the margin. Agreement between methods doesn't show that they're right.", "quantities": [{"quantity": "the polar phase's static permittivity normal to the film", "methods_and_checks": ["DFT, for one domain at 0 K, from structures that the learned potential PET-MAD proposed. Each functional has its own relaxations. Against measurements, the static permittivity of stress-free cells in r²SCAN+rVV10 had errors of −31 to +145% (8 values) in HfO2 and its alloys and −11 to +27% (6 values) in ZrO2 and its alloys."], "members": [{"member": "Sr", "r²SCAN+rVV10": 26.9, "r²SCAN": 27.4, "PBEsol": 27.7, "LDA": 26.7}, {"member": "Mg", "r²SCAN+rVV10": 27.2, "r²SCAN": 27.6, "PBEsol": 27.9, "LDA": 27.1}, {"member": "Ca", "r²SCAN+rVV10": 27.1, "r²SCAN": 27.5, "PBEsol": 27.9, "LDA": 27.4}, {"member": "Ba", "r²SCAN+rVV10": 27.0, "r²SCAN": 27.5, "PBEsol": 27.8, "LDA": 26.6}, {"member": "Be", "r²SCAN+rVV10": 32.0, "r²SCAN": 32.0, "PBEsol": 29.2, "LDA": 27.5}, {"member": "Zn", "r²SCAN+rVV10": 29.5, "r²SCAN": 29.0, "PBEsol": 29.8, "LDA": 29.0}], "agreement": {"margin": 0.3, "all methods": {"on_each_member's_sign": {"agree": 6, "disagree": 0}, "on_each_pair's_order": {"agree": 7, "disagree": 1, "too_close_to_tell": 7}}, "r²SCAN against r²SCAN+rVV10": {"on_each_member's_sign": {"agree": 6, "disagree": 0}, "on_each_pair's_order": {"agree": 9, "disagree": 0, "too_close_to_tell": 6}, "mean_difference": 0.217, "mean_absolute_difference_as_percent_of_the_mean_size": 1.4, "mean_absolute_difference_in_changes_between_members_as_percent_of_their_mean_size": 19.6}, "PBEsol against r²SCAN+rVV10": {"on_each_member's_sign": {"agree": 6, "disagree": 0}, "on_each_pair's_order": {"agree": 8, "disagree": 1, "too_close_to_tell": 6}, "mean_difference": 0.1, "mean_absolute_difference_as_percent_of_the_mean_size": 3.7, "mean_absolute_difference_in_changes_between_members_as_percent_of_their_mean_size": 59.2}, "LDA against r²SCAN+rVV10": {"on_each_member's_sign": {"agree": 6, "disagree": 0}, "on_each_pair's_order": {"agree": 7, "disagree": 1, "too_close_to_tell": 7}, "mean_difference": -0.9, "mean_absolute_difference_as_percent_of_the_mean_size": 3.5, "mean_absolute_difference_in_changes_between_members_as_percent_of_their_mean_size": 76.7}}}, {"quantity": "the polar phase's e33, in C/m²", "methods_and_checks": ["DFT, for one domain at 0 K, from structures that the learned potential PET-MAD proposed. Each functional has its own relaxations. Signs are for an axis along the polarisation, as counted from the fluorite structure. This quantity wasn't checked against measurements in HfO2 or ZrO2."], "members": [{"member": "Sr", "r²SCAN+rVV10": -1.05, "r²SCAN": -0.78, "PBEsol": -0.94, "LDA": -1.3}, {"member": "Mg", "r²SCAN+rVV10": -0.74, "r²SCAN": -0.53, "PBEsol": -0.67, "LDA": -0.95}, {"member": "Ca", "r²SCAN+rVV10": -0.88, "r²SCAN": -0.62, "PBEsol": -0.77, "LDA": -1.09}, {"member": "Ba", "r²SCAN+rVV10": -1.04, "r²SCAN": -0.79, "PBEsol": -0.98, "LDA": -1.35}, {"member": "Be", "r²SCAN": -1.5, "PBEsol": -1.21, "LDA": -1.39}, {"member": "Zn", "r²SCAN+rVV10": -0.88, "r²SCAN": -0.68, "PBEsol": -0.84, "LDA": -1.15}]}, {"quantity": "the polar phase's d33 with its plane clamped, in pm/V", "methods_and_checks": ["DFT, for one domain at 0 K, from structures that the learned potential PET-MAD proposed. Each functional has its own relaxations. Signs are for an axis along the polarisation, as counted from the fluorite structure. This quantity wasn't checked against measurements in HfO2 or ZrO2."], "members": [{"member": "Sr", "r²SCAN+rVV10": -2.74, "r²SCAN": -2.02, "PBEsol": -2.52, "LDA": -3.36}, {"member": "Mg", "r²SCAN+rVV10": -1.82, "r²SCAN": -1.3, "PBEsol": -1.71, "LDA": -2.3}, {"member": "Ca", "r²SCAN+rVV10": -2.21, "r²SCAN": -1.54, "PBEsol": -1.98, "LDA": -2.67}, {"member": "Ba", "r²SCAN+rVV10": -2.8, "r²SCAN": -2.09, "PBEsol": -2.69, "LDA": -3.62}, {"member": "Be", "r²SCAN": -4.36, "PBEsol": -3.25, "LDA": -3.53}, {"member": "Zn", "r²SCAN+rVV10": -2.21, "r²SCAN": -1.72, "PBEsol": -2.2, "LDA": -2.85}]}, {"quantity": "the tetragonal phase's static permittivity normal to the film, with its fourfold axis along the film's normal", "methods_and_checks": ["DFT, for one domain at 0 K, from structures that the learned potential PET-MAD proposed. Each functional has its own relaxations. Against measurements, the static permittivity of stress-free cells in r²SCAN+rVV10 had errors of −31 to +145% (8 values) in HfO2 and its alloys and −11 to +27% (6 values) in ZrO2 and its alloys."], "members": [{"member": "Sr", "r²SCAN+rVV10": 21.5, "r²SCAN": 24.0, "PBEsol": 22.2, "LDA": 22.0}, {"member": "Ba", "note": "In r²SCAN the tetragonal cell has distorted with the cell's own period, and only 74% of the Hf and Zr that could have eight bonds keep them. That can halve its permittivity. The other methods are in a less distorted form.", "r²SCAN+rVV10": 20.9, "r²SCAN": 21.0, "PBEsol": 22.8, "LDA": 22.7}, {"member": "Zn", "r²SCAN+rVV10": 18.7, "r²SCAN": 18.6, "PBEsol": 20.1, "LDA": 20.7}], "agreement": {"margin": 0.2, "all methods": {"on_each_member's_sign": {"agree": 3, "disagree": 0}, "on_each_pair's_order": {"agree": 2, "disagree": 1}}, "r²SCAN against r²SCAN+rVV10": {"on_each_member's_sign": {"agree": 3, "disagree": 0}, "on_each_pair's_order": {"agree": 3, "disagree": 0}, "mean_difference": 0.833, "mean_absolute_difference_as_percent_of_the_mean_size": 4.4, "mean_absolute_difference_in_changes_between_members_as_percent_of_their_mean_size": 92.9}, "PBEsol against r²SCAN+rVV10": {"on_each_member's_sign": {"agree": 3, "disagree": 0}, "on_each_pair's_order": {"agree": 2, "disagree": 1}, "mean_difference": 1.33, "mean_absolute_difference_as_percent_of_the_mean_size": 6.5, "mean_absolute_difference_in_changes_between_members_as_percent_of_their_mean_size": 42.9}, "LDA against r²SCAN+rVV10": {"on_each_member's_sign": {"agree": 3, "disagree": 0}, "on_each_pair's_order": {"agree": 2, "disagree": 1}, "mean_difference": 1.43, "mean_absolute_difference_as_percent_of_the_mean_size": 7.0, "mean_absolute_difference_in_changes_between_members_as_percent_of_their_mean_size": 53.6}}}, {"quantity": "the monoclinic phase's static permittivity normal to the film, with its long axis (when stress-free) along the film's normal and its twofold axis in the film's plane", "methods_and_checks": ["DFT, for one domain at 0 K, from structures that the learned potential PET-MAD proposed. Each functional has its own relaxations. Against measurements, the static permittivity of stress-free cells in r²SCAN+rVV10 had errors of −31 to +145% (8 values) in HfO2 and its alloys and −11 to +27% (6 values) in ZrO2 and its alloys."], "members": [{"member": "Sr", "r²SCAN+rVV10": 16.4, "r²SCAN": 16.6, "PBEsol": 16.8, "LDA": 15.9}, {"member": "Mg", "r²SCAN+rVV10": 15.8, "r²SCAN": 16.1, "PBEsol": 16.4, "LDA": 15.6}, {"member": "Ca", "r²SCAN+rVV10": 16.0, "r²SCAN": 16.2, "PBEsol": 16.5, "LDA": 15.6}, {"member": "Ba", "r²SCAN+rVV10": 16.7, "r²SCAN": 16.9, "PBEsol": 17.2, "LDA": 16.3}, {"member": "Be", "r²SCAN+rVV10": 16.2, "r²SCAN": 16.1, "PBEsol": 16.4, "LDA": 16.0}, {"member": "Zn", "r²SCAN+rVV10": 16.1, "r²SCAN": 16.3, "PBEsol": 16.6, "LDA": 15.8}], "agreement": {"margin": 0.2, "all methods": {"on_each_member's_sign": {"agree": 6, "disagree": 0}, "on_each_pair's_order": {"agree": 7, "disagree": 0, "too_close_to_tell": 8}}, "r²SCAN against r²SCAN+rVV10": {"on_each_member's_sign": {"agree": 6, "disagree": 0}, "on_each_pair's_order": {"agree": 8, "disagree": 0, "too_close_to_tell": 7}, "mean_difference": 0.167, "mean_absolute_difference_as_percent_of_the_mean_size": 1.2, "mean_absolute_difference_in_changes_between_members_as_percent_of_their_mean_size": 34.5}, "PBEsol against r²SCAN+rVV10": {"on_each_member's_sign": {"agree": 6, "disagree": 0}, "on_each_pair's_order": {"agree": 7, "disagree": 0, "too_close_to_tell": 8}, "mean_difference": 0.45, "mean_absolute_difference_as_percent_of_the_mean_size": 2.8, "mean_absolute_difference_in_changes_between_members_as_percent_of_their_mean_size": 39.7}, "LDA against r²SCAN+rVV10": {"on_each_member's_sign": {"agree": 6, "disagree": 0}, "on_each_pair's_order": {"agree": 8, "disagree": 0, "too_close_to_tell": 7}, "mean_difference": -0.333, "mean_absolute_difference_as_percent_of_the_mean_size": 2.1, "mean_absolute_difference_in_changes_between_members_as_percent_of_their_mean_size": 37.9}}}, {"quantity": "the tetragonal phase's static permittivity normal to the film, with its fourfold axis in the film's plane", "methods_and_checks": ["DFT, for one domain at 0 K, from structures that the learned potential PET-MAD proposed. Each functional has its own relaxations. Against measurements, the static permittivity of stress-free cells in r²SCAN+rVV10 had errors of −31 to +145% (8 values) in HfO2 and its alloys and −11 to +27% (6 values) in ZrO2 and its alloys."], "members": [{"member": "Mg", "r²SCAN+rVV10": 50.0, "r²SCAN": 57.5, "PBEsol": 53.7, "LDA": 43.1}, {"member": "Ca", "r²SCAN+rVV10": 49.5, "r²SCAN": 56.1, "PBEsol": 53.1, "LDA": 42.7}, {"member": "Be", "r²SCAN+rVV10": 50.5, "r²SCAN": 53.5, "PBEsol": 54.3, "LDA": 42.1}], "agreement": {"margin": 0.4, "all methods": {"on_each_member's_sign": {"agree": 3, "disagree": 0}, "on_each_pair's_order": {"agree": 0, "disagree": 2, "too_close_to_tell": 1}}, "r²SCAN against r²SCAN+rVV10": {"on_each_member's_sign": {"agree": 3, "disagree": 0}, "on_each_pair's_order": {"agree": 1, "disagree": 2}, "mean_difference": 5.7, "mean_absolute_difference_as_percent_of_the_mean_size": 11.4, "mean_absolute_difference_in_changes_between_members_as_percent_of_their_mean_size": 450.0}, "PBEsol against r²SCAN+rVV10": {"on_each_member's_sign": {"agree": 3, "disagree": 0}, "on_each_pair's_order": {"agree": 3, "disagree": 0}, "mean_difference": 3.7, "mean_absolute_difference_as_percent_of_the_mean_size": 7.4, "mean_absolute_difference_in_changes_between_members_as_percent_of_their_mean_size": 20.0}, "LDA against r²SCAN+rVV10": {"on_each_member's_sign": {"agree": 3, "disagree": 0}, "on_each_pair's_order": {"agree": 0, "disagree": 2, "too_close_to_tell": 1}, "mean_difference": -7.37, "mean_absolute_difference_as_percent_of_the_mean_size": 14.7, "mean_absolute_difference_in_changes_between_members_as_percent_of_their_mean_size": 160.0}}}]}